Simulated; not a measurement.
{"formula": "RbGeF5", "space_group": "P4/mmm", "property": "Bader charges", "method": {"name": "r²SCAN, with Bader's analysis of the density", "program": "our DFT code", "known_error": "In our tests on over 100 crystals, our DFT code's and VASP's mean charges of an element differed by 0.01 e in the median, and by about 0.3 e at most, in perchlorates, where our DFT code's match a calculation with all the electrons."}, "notes": ["A Bader charge is not an oxidation state: in a salt it's usually smaller, and in an alloy it also counts how the atoms share the space.", "Our own script averages the atoms' charges, and gives any maximum of the density on a bond between two like atoms of a non-metal or metalloid to those atoms.", "The remaining notes are on the crystal's structure and ground state.", "The gap of a halide in r²SCAN is typically 25 to 35% too narrow, by our tests."], "caution": "The crystal's structure or ground state is in some doubt; see the notes after the results.", "values": {"mean_charges_e": {"Rb": 0.94, "Ge": 2.81, "F": -0.75}, "mean_basin_volumes_Å3": {"Rb": 25.7, "Ge": 5.5, "F": 15.6}}, "structure": {"cell": {"a": 5.553, "c": 3.81}, "sites": [["Rb", "1a", 0, 0, 0], ["Ge", "1d", 0.5, 0.5, 0.5], ["F", "1c", 0.5, 0.5, 0], ["F", "4k", 0.2753, 0.2753, 0.5]], "relaxed_in": "r²SCAN", "starting_structure": "a calculated one from the Alexandria database"}, "ground_state": {"method": "r²SCAN", "program": "our DFT code", "energy_above_hull_meV_per_atom": 20, "magnetic_order": "none"}, "notes_on_the_results": {"notes": ["The basins leave out 7% of the cell, where the density is under 0.001 electrons per bohr³.", "The remaining notes are on the crystal's structure and ground state.", "The crystal lies 20 meV per atom above another structure of this formula, one built by analogy with a form of RbCrF₅, in space group Pmc2_1."]}, "run_times": {"this_property": ["Our DFT code, r²SCAN single point with Bader charges (7 atoms, 320 k-points): 14 s on 4 vCPUs (Intel Xeon)."]}}